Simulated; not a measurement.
{"formula": "K3PuO4", "space_group": "Cmmm", "property": "orbital make-up of the electronic states", "method": {"name": "r²SCAN+U (U = 1 eV on Pu), with Löwdin's projections of the states", "program": "dft", "known_error": "We haven't tested it with a U on an f shell, and without a U another choice of orbitals often changes a share by 10 to 60% of itself, and typically moves a centre by 0.1 eV, or by 0.3 for an early metal's d and 0.7 for a metal's p."}, "notes": ["The DFT code projects the states on free atoms' orbitals, made orthogonal by Löwdin's method, and our own script averages over energy, so counts and shares are approximate.", "A shell's centre is the mean energy of the middle 80% of its filled states, over all its element's atoms, and its marks are the means around their 10% and 90% points. Its count includes its share of the bonds, so a formally empty shell has one too.", "What a shell has below the lowest energy that is counted, as in the 2s bands of N, O and F, is left out, so its count can be short.", "Energies are from the valence-band top, and states are counted down to −12 eV, or −17 for K 3p. A shell may have gaps between its marks, so its centre is a mean and needn't be a level. Weight in a distant band can pull a mark far out, and the centre too.", "The U lowers the filled states of the shell that it acts on and raises the empty ones, so these figures depend on its size.", "In reality the 5f states of Pu are much changed by spin–orbit coupling and by correlation, which are left out, so their figures are only a rough guide.", "The shares of the highest filled and the lowest empty state are means over any states that are degenerate with them. Those within 0.3 eV can differ, since a flatter band nearby can outweigh that state.", "The rest of the states lies in shells that aren't named, such as most elements' outer s, or in no orbital, as between the atoms. Most metals' empty p shells aren't projected on, so their neighbours' counts and shares take in part of that weight.", "The d shell of Pu is wide enough to take in part of the neighbours' states, so its weight in the filled states can be too high.", "The remaining notes are on the crystal's structure and ground state.", "r²SCAN+U can choose the wrong magnetic order, or give one to a crystal that really has none."], "caution": "The crystal's structure or ground state is in some doubt; see the notes after the results.", "values": {"filled_shells": {"K 3p": {"electrons_per_atom": 5.9, "centre_eV": -13.09, "lower_mark_eV": -14.1, "upper_mark_eV": -12.5}, "Pu 6d": {"electrons_per_atom": 1.5, "centre_eV": -2.99, "lower_mark_eV": -3.7, "upper_mark_eV": -1.8}, "Pu 5f": {"electrons_per_atom": 4.8, "centre_eV": -1.46, "lower_mark_eV": -2.8, "upper_mark_eV": -0.2}, "O 2p": {"electrons_per_atom": 4.8, "centre_eV": -2.23, "lower_mark_eV": -3.5, "upper_mark_eV": -0.9}}, "shares_within_0.3_eV_of_the_valence_band_top_percent": {"Pu 5f": 55, "O 2p": 40, "Pu 6d": 1, "the rest": 4}, "shares_within_0.3_eV_of_the_conduction_band_bottom_percent": {"Pu 5f": 79, "O 2p": 16, "Pu 6d": 1, "the rest": 4}, "shares_of_the_highest_filled_state_percent": {"Pu 5f": 50, "O 2p": 47, "the rest": 4}, "shares_of_the_lowest_empty_state_percent": {"Pu 5f": 84, "O 2p": 11, "the rest": 5}}, "structure": {"cell": {"a": 7.328, "b": 10.792, "c": 3.565}, "sites": [["K", "2a", 0, 0, 0], ["K", "4f", 0.25, 0.25, 0.5], ["Pu", "2b", 0.5, 0, 0], ["O", "4h", 0.2963, 0, 0.5], ["O", "4i", 0, 0.3186, 0]], "relaxed_in": "r²SCAN+U (U = 1 eV on Pu)", "starting_structure": "a calculated one from the Open Quantum Materials Database"}, "ground_state": {"method": "r²SCAN+U", "program": "dft", "energy_above_hull_meV_per_atom": 0, "magnetic_order": "antiferromagnetic"}, "notes_on_the_results": {"notes": ["The highest energy at which K 3p holds most of the states is −12.30 eV, and the next band begins 8.30 eV above that.", "The remaining notes are on the crystal's structure and ground state.", "The ground state's moments on plutonium are the spins alone, without the orbital moments that spin–orbit coupling brings. The real moments on plutonium, and their order, may be quite different, or they may vanish.", "An order of the f orbitals strains the crystal by up to 0.2%, which is averaged out in the structure that is given.", "The electrons with a U may settle in several states, and this is the lowest that a search found in this cell."]}, "run_times": {"this_property": ["r²SCAN+U single point with density of states (16 atoms, 4×4×4 k-mesh, 9×9×9 k-mesh for the density of states, spin-polarised): 1.9 min on 16 vCPUs (Intel Xeon)."]}}